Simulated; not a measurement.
{"formula": "CeTeCl", "space_group": "Pnma", "property": "electric field gradients and quadrupole couplings", "method": {"name": "r²SCAN+rVV10", "program": "dft", "known_error": "In our tests on 74 crystals, none a known magnet or with a U, 83 quadrupole couplings lay typically 10% from the measured ones, but small ones can be far off, and in four salts with nearly degenerate d orbitals Fe's Mössbauer splittings were mostly 1.6 to 3 times too large."}, "notes": ["The gradients are for atoms at rest. Vzz is the tensor's principal value of largest size. A coupling is the size of eQVzz/h, for the isotope's tabulated quadrupole moment Q (Stone, IAEA, INDC(NDS)-0833, 2021).", "Spin–orbit coupling is left out, which can move the gradients at and beside Ce and Te. In our tests it moved some heavy elements' by next to nothing, and Bi's in Bi₂Se₃ by over half.", "The remaining notes are on the crystal's structure and ground state.", "r²SCAN leaves the 4f electron of trivalent Ce at the Fermi level, which can make an insulator a metal. A partly filled 4f shell has several states in r²SCAN, and a calculation can end in one that is up to 0.1 eV per atom above the lowest.", "With spin–orbit coupling a gap in r²SCAN+rVV10 is usually too narrow, so it needn't be nearer the real one than the gap without.", "r²SCAN+rVV10 can choose the wrong magnetic order, or give one to a crystal that really has none."], "caution": "The crystal's structure or ground state is in some doubt; see the notes after the results.", "structure": {"cell": {"a": 7.911, "b": 4.468, "c": 9.347}, "sites": [["Ce", "4c", 0.238, 0.25, 0.1316], ["Te", "4c", 0.4626, 0.25, 0.8318], ["Cl", "4c", 0.3645, 0.25, 0.4408]], "relaxed_in": "r²SCAN+rVV10", "starting_structure": "a calculated one from the Materials Project"}, "values": {"sites": {"Ce": {"Vzz_1e21_V_per_m2": null}, "Te": {"Vzz_1e21_V_per_m2": -7.63, "asymmetry": 0.16}, "Cl": {"Vzz_1e21_V_per_m2": 3.38, "asymmetry": 0.29, "Vzz_axis": "at 48° to its shortest bond (to Ce)", "isotope": "35Cl", "quadrupole_coupling_size_MHz": 6.67, "highest_NQR_line_MHz": 3.38}}}, "ground_state": {"method": "r²SCAN+rVV10", "program": "dft", "energy_above_hull_meV_per_atom": 0, "magnetic_order": "antiferromagnetic", "kind_of_order_is_decided_in_this_method": false}, "notes_on_the_results": {"notes": ["In 10²¹ V/m², Vzz comes out as +2.17 (asymmetry 0.46) at Ce. That isn't given as a value, since the f shell may be partly filled, and this calculation can't be relied on for which of its orbitals are filled.", "By Löwdin's projections, Cl's p orbital along the axis of Vzz holds 1.77 electrons, and the two across it 1.82 each on average. These counts move charge from anions to cations, so they compare only between sites with like neighbours, and to about 0.03 electron. In our tests an imbalance of under 0.2 electron followed the gradient poorly.", "The gradients are those of the magnetic state, whose order, uneven filling of the orbitals or slight distortion can give a site a gradient or an asymmetry that the structure's symmetry forbids. Where it makes a site's atoms differ, the largest is given. Vzz runs from +2.10 to +2.17 at Ce. An NQR line leaves out the hyperfine field of that order, which would split it.", "The remaining notes are on the crystal's structure and ground state.", "The magnetic order is undecided, since the states that were compared may fill their orbitals differently.", "The ground state's band edges weren't searched for again with spin–orbit coupling, so its gap with that may be too wide.", "Beside the open 4f shell of trivalent Ce, the gap in r²SCAN+rVV10 usually opens at the 4f levels, and one of this size was typically a third of HSE06's in our tests."]}, "run_times": {"this_property": ["r²SCAN+rVV10 single point with electric field gradients (24 atoms, 60 k-points, spin-polarised): 24 min on 16 vCPUs (AMD EPYC).", "r²SCAN+rVV10 single point (24 atoms, 60 k-points, spin-polarised): 19 min on 16 vCPUs (AMD EPYC).", "Together these used 11 vCPU-hours."]}}